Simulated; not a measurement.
{"formula": "Zr11Fe4Zn9", "space_group": "Cmmm", "property": "plasma frequency and Fermi velocity", "method": {"name": "r²SCAN", "program": "The DFT code and BoltzTraP2 26.3.1", "known_error": "In our tests on 28 metals, its plasma frequencies missed the measured ones by 13% in the median and were mostly too high, most of all in the magnets Fe and FeSn, at 1.7 and 2.6 times the measured."}, "notes": ["BoltzTraP2 interpolated the bands from 228 irreducible k-points. The sums over the Fermi surface are at 300 K, without spin–orbit coupling. The plasma frequency is Drude's, unscreened. All electrons are taken to have one mean free path λ, which isn't calculated. Correlations that make electrons heavier are left out.", "These are the figures of the magnetic order that is given, and can change much with that order.", "The remaining notes are on the crystal's structure and ground state.", "r²SCAN puts the magnetic metals Cr, Fe and Co too low in energy beside many of their compounds, so one that has been made can seem unstable, most of all where that element is among its competing phases.", "r²SCAN can give a metal moments that are too large, or that the real one lacks, and can choose the wrong order."], "structure": {"cell": {"a": 12.972, "b": 19.614, "c": 3.325}, "sites": [["Zr", "2a", 0, 0, 0], ["Zr", "4g", 0.2937, 0, 0], ["Zr", "4i", 0, 0.1644, 0], ["Zr", "4i", 0, 0.3629, 0], ["Zr", "8p", 0.2435, 0.1683, 0], ["Fe", "8q", 0.1454, 0.4032, 0.5], ["Zn", "2c", 0.5, 0, 0.5], ["Zn", "8q", 0.1066, 0.2623, 0.5], ["Zn", "8q", 0.1415, 0.0716, 0.5]], "relaxed_in": "r²SCAN", "starting_structure": "a calculated one from the Alexandria database"}, "values": {"plasma_frequency_eV": 2.08, "rms_fermi_velocity_1e5_m_per_s": 2.44, "resistivity_times_mean_free_path_1e-16_ohm_m2": 29.9, "lowest_plasma_frequency_eV": 1.29, "highest_plasma_frequency_eV": 2.87, "resistivity_times_mean_free_path_along_best_axis_1e-16_ohm_m2": 16.6, "resistivity_times_mean_free_path_along_worst_axis_1e-16_ohm_m2": 70.3, "spin_polarisation_of_current_percent": 4}, "ground_state": {"method": "r²SCAN", "program": "dft", "energy_above_hull_meV_per_atom": 62, "magnetic_order": "ferromagnetic"}, "notes_on_the_results": {"notes": ["The plasma frequency is 2.87 eV along c, 1.77 along a and 1.29 along b, with a root mean square of 2.08.", "The resistivity times λ is 16.6 × 10⁻¹⁶ Ω m² along c, 38.3 along a and 70.3 along b, with a harmonic mean of 29.9.", "The mean plasma frequency is 1.50 eV for the majority spin and 1.44 eV for the minority spin, which add in squares. In these sums the two spins have 0.28 and 0.21 states per eV and atom, with root-mean-square velocities of 2.31 and 2.60 × 10⁵ m/s. With one relaxation time, the current's spin polarisation is 4%, in favour of the majority spin."]}, "run_times": {"this_property": ["r²SCAN single point with band energies, 5 runs (24 atoms, 216 k-points, spin-polarised): from 52 s (bands at 36 k-points) to 2.5 min (bands at 228 k-points) on 16 vCPUs, summing to 8.9 min.", "BoltzTraP2, band interpolation and Boltzmann transport, 3 runs (24 atoms, 29 bands): from 5 s (36 irreducible k-points) to 6 s (228 irreducible k-points) on 4 vCPUs (AMD EPYC), summing to 16 s.", "Together these used 2.4 vCPU-hours."]}}